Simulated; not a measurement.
{"formula": "SnRuSbO6", "space_group": "P4_2nm", "property": "magnetic ordering temperature, exchange couplings and magnons", "method": {"name": "r²SCAN fit to collinear orders' energies, with a classical Monte Carlo", "program": "The DFT code and UppASD 6.0.2", "known_error": "On insulators in our tests, it came within a quarter of the measured ordering temperature for 8 of 17, and was mostly too high."}, "notes": ["These values belong to the calculated collinear order, which may well not be the real one, and another order would have others.", "The couplings are from the energies of collinear orders, with the relaxed crystal held. 12 runs were made, in cells of up to 36 atoms. The k-meshes have 50 to 100 points.", "The Curie–Weiss temperature is much rougher than an ordering temperature, and can have the wrong sign where couplings compete.", "A coupling's neighbours are the number of such pairs that an atom of its first site has, on average.", "With the same couplings, quantum spins S would have mean-field and Curie–Weiss temperatures (S + 1)/S times as large as these classical ones.", "The values leave out spin–orbit coupling.", "The remaining notes are on the crystal's structure and ground state.", "The magnetic orders were compared without spin–orbit coupling, which is strong on Ru, and can change which is lowest.", "r²SCAN can choose the wrong magnetic order, or give one to a crystal that really has none."], "caution": "Some of these results are doubtful; see the notes after them.", "structure": {"cell": {"a": 4.674, "c": 9.517}, "sites": [["Sn", "2a", 0, 0, 0], ["Ru", "2a", 0, 0, 0.3327], ["Sb", "2a", 0, 0, 0.6664], ["O", "4c", 0.1898, 0.1898, 0.5029], ["O", "4c", 0.1976, 0.1976, 0.1663], ["O", "4c", 0.1947, 0.1947, 0.8294]], "relaxed_in": "r²SCAN", "starting_structure": "a calculated one from the Alexandria database"}, "values": {"neel_temperature_K": null, "mean_field_temperature_K": null, "curie_weiss_temperature_K": -1.8, "model_keeps_the_order": null, "magnon_bandwidth_meV": null, "mean_spins_with_what_they_induce_μB": {"Ru": 1.0}, "chief_couplings": [{"pair": "Ru–Ru", "distance_Å": 4.67, "neighbours": 4, "spins": "half opposed", "J_meV": 0.07}, {"pair": "Ru–Ru", "distance_Å": 5.79, "neighbours": 4, "spins": "half opposed", "J_meV": 0.1}, {"pair": "Ru–Ru", "distance_Å": 5.79, "neighbours": 4, "spins": "half opposed", "J_meV": 0.06}, {"pair": "Ru–Ru", "distance_Å": 6.61, "neighbours": 2, "spins": "opposed", "J_meV": -0.69}]}, "ground_state": {"method": "r²SCAN", "program": "dft", "energy_above_hull_meV_per_atom": 19, "magnetic_order": "antiferromagnetic", "kind_of_order_is_decided_in_this_method": false}, "notes_on_the_results": {"notes": ["They are fitted to E = −Σ J e·e over pairs of unit vectors, so a positive J favours parallel spins. There are 4 couplings, out to 6.6 Å, which take in those of longer bonds. The fit has no separate term for one bond within that reach, at 6.61 Å, so its coupling is either missing or taken in by others. The fit misses the energies by 0.01 meV per spin, where those energies span 1.6 meV per spin.", "All of one atom's couplings add up to: Ru +1.38 meV. In such a sum each counts as positive where it favours this order. In the model, parallel spins lie 0.93 meV per spin above this order, with the structure held.", "Cooled in UppASD, the model ends in a spiral or canted state, 0.02 meV per spin below this order. That gain is 2.4% of the cooled state's energy. In that state the Ru–Ru pairs at 5.79 Å that are opposed in this order have a mean cosine of +0.11, and the Ru–Ru pairs at 5.79 Å that are parallel in this order have a mean cosine of +0.11. The gain is under twice what the fit misses its own energies by, so it doesn't show which state is really lower.", "In a classical Monte Carlo (UppASD) the cooled state orders at 0.67 K, against 5.5 K in mean field. Since that state isn't the collinear order that was calculated, neither of its temperatures is given as a value. In one direction its order has next to no stiffness, since its layers or chains are hardly coupled or since couplings cancel, and a lone layer or chain of such spins never quite orders. So the Monte Carlo's figure is only an estimate: the temperature at which the order spreads across the finite sample that was simulated, or across one of its layers. Whether and where the real crystal orders would depend on its anisotropy and on quantum fluctuations, which are left out.", "The remaining notes are on the crystal's structure and ground state.", "The magnetic order is undecided, since the lowest states are too close to rank with confidence.", "The gap depends on the order: in r²SCAN and on the same k-points, another state, with a net moment of 1.0 μB per formula unit, has a gap that is 0.15 eV narrower.", "The ground state's band edges weren't searched for again with spin–orbit coupling, so its gap with that may be too wide.", "Without a U, the gap in r²SCAN of a compound with moments on an open d shell can be several times too narrow."]}, "run_times": {"this_property": ["r²SCAN single point, 10 runs (36 atoms, spin-polarised): from 16 s to 33 s (both of those: 54 k-points) on 16 vCPUs (AMD EPYC), summing to 3.4 min.", "r²SCAN single point, 2 runs (18 atoms, 100 k-points, spin-polarised): 26 to 38 s each on 4 vCPUs (AMD EPYC).", "UppASD, classical Heisenberg Monte Carlo temperature scan with the model's ground state (4 spins and 28 couplings per cell, supercells of some thousands of spins): 51 s on 16 vCPUs (AMD EPYC).", "Together these used 72 vCPU-minutes."]}}